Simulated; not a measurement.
{"film": "amorphous In–Ga–Zn oxide (In:Ga:Zn = 1:4:1)", "defect": "one added H", "series": "Added H atoms in amorphous In–Ga–Zn oxide (In:Ga:Zn = 1:4:1), from site to site", "method": "Plane-wave PAW DFT in our DFT code, at the one k-point (¼, ¼, ¼) and at the film's own fixed lattice. r²SCAN found the structures, with the middle of a smooth cutoff at 330 eV in the searches and then at 540 eV. HSE06, DD-PBE0 and HISS are single points at those structures, at 510 eV. DD-PBE0 has 1/ε∞ = 0.294 of exact exchange, by the film's calculated ε∞, and HISS is a double range-separated hybrid. An even number of electrons was relaxed without spin, and then tested for a lower magnetic state in r²SCAN, but in the hybrids only at saddles with a narrow gap. \"HSE06, relaxed\" is no single point, but has each structure converged again in HSE06. At each charge DFT relaxed starting structures about the site, and for a full shell that stayed there a learned potential proposed more. The lowest form at the site was taken, which needn't be the lowest in the cell. Where hops were searched, it then settled, step by step, into any lower minimum that it reaches with its electrons kept, either over less than 0.2 eV or, if that minimum is no hop away, by a way no higher than its lowest hop. Values are for the settled form unless they say otherwise. H was searched throughout one sphere, of radius 3.5 Å about an O, so its forms lie at different places. At +1 it's a hydroxyl. At −1 it was searched as H⁻ on metal, and separately as a hydroxyl beside two electrons that metals trap within 4.2 Å of the H, and a level takes the lower of those in each method unless it says otherwise. That second search mostly began by drawing two metals together as the O between them made way. It had no learned potential, hops or settling, so how fast its form arises is unknown, and charge 0 wasn't started from it. A hop moves an O or H by over 1.5 Å to another site, or changes what an H is bonded to. It keeps any trapped electrons at every minimum and saddle on its way, and in r²SCAN has a barrier back of at least 0.15 eV. Its barrier is r²SCAN's highest saddle over the start, with no zero-point energy or correction for images. Where it has several, those within 0.1 eV of that one were tested too, and some lower ones, as where its prefactor is large. Its rate adds the waiting time over any of them that lengthens the wait by a quarter or more in some method. An untested one may still be the slowest. A rate is along that one way, and counts no time in any minimum but the start. A hop's end may fall further. A single hop may be undone, so these aren't the activation energies of diffusion. Climbing-image nudged elastic bands (NEBs) ran towards the likeliest neighbouring minima. A saddle was sought at each hump, and any that converged was relaxed down both sides, until saddles, or NEBs with no hump, joined the two ends, or a few rounds had run. The lowest hops found are given, with each sort of end in turn. Rates are from harmonic transition-state theory with quantum modes and no thermal expansion, times Skodje and Truhlar's tunnelling factor for a parabolic barrier. A prefactor is one saddle's rate divided by exp(−barrier/kT), so it includes the zero-point energy, which the barrier leaves out. Every method's rate has r²SCAN's prefactor, in which any other mode within 15 cm⁻¹ of zero counts as 15. The modes are the whole cell's, at the lower cutoff. Structures and charges are r²SCAN's. In, Ga and Zn count as bonded to O within 2.65, 2.35 and 2.5 Å, and to H within 2.45, 2.2 and 2.25. A bond to O is broken or made if it passes that by 0.15 Å on both sides. Coordinates are in Å from the O, the vacant site, the H or the middle of two H.", "film's_making": "The film is modelled by 8 cubic, periodic and stoichiometric cells of 174 atoms, with no surface and no hydrogen of their own. A learned potential cooled each from a melt, at 10 K/ps from 1,900 to 700 K, at no pressure. r²SCAN relaxed the cells to zero pressure, though a cube keeps a shear stress of about 1 GPa, and aged them: it put a vacancy (neutral, and +2) or a proton at each O, or a hydride beside each metal atom, relaxed, undid that and relaxed again, and kept any form that was over 0.04 eV lower with no O–O or metal–metal bond. A wider search can still find lower ones. A sputtered or ALD film isn't made so, and its structure may differ.", "known_errors": "At 34 sites r²SCAN's search was repeated with twice the effort and another seed. Of their 50 lowest barriers, 37 stayed within 0.05 eV. The rest moved by a median of 24%, and three several-fold, mostly as the defect began in another form. At the full cutoff and with opposite finite differences, 12 hops' r²SCAN prefactors moved by 0.08 of a decade (root mean square; 20%), but the harmonic approximation itself wasn't tested. Converged again in cells eight times as large, in r²SCAN at the lower cutoff, 61 barriers moved by 0.10 eV (root mean square; 12% of their mean), and most where the defect rearranges the film widely. Nine more had saddles whose filled level lay over r²SCAN's conduction edge or within 0.3 eV of it, and at least four of those ionised. Even with their electrons kept at the defect, the nine fell by 25% on average (17% in HSE06 at those structures), and two by over 75%. At the same structures, 31 r²SCAN barriers differed in VASP by 0.05 eV (root mean square; 6%). Against the RPA at the same structures, 36 barriers of defects with H were on average 12% lower in r²SCAN, and 7 to 8% in HSE06 and DD-PBE0, while HISS's scattered by 12%. For 24 of bare vacancies, the root mean square difference was 5% in HSE06 and DD-PBE0, 10% in r²SCAN and 14% in HISS. ", "lab_check": "We found no measurement of single hops in a film, or of H⁻'s, so only H⁺'s long-range diffusion was tested. For H⁺ in crystalline In₂O₃, HSE06's diffusivity at 450 °C was 6 times the measured one, within our bar of 30 times, but its activation energy was 44% (0.21 eV) too high, which misses our bar of 25%. In amorphous InGaZnO₄, HSE06's diffusivity (a geometric mean of eight cells) was off from four measured ones by a factor of 12 (from the logarithms' root mean square), within the bar of 30, being about 12 times too low at 100 °C and 19 times too high at 400. Its activation energy was 54% (0.44 eV) over the slope through those four, which misses the bar of 25%, and the other methods' were 46 to 68% over. The search was widened after the first comparison, in which HSE06 had a factor of 14 and 61%. The four are from one study, by way of a later paper's figure, of films rich in H whose ratio we took to be 1:1:1, and don't lie on one line: deuterium's slope up to 200 °C is 0.89 eV, and H's from 300 °C is 1.29. In crystalline ZnO, where we set no bar as measured slopes disagree, HSE06's diffusivity at 300 °C was about 85 times two measured ones, which traps may lower. Models of films' anneals and transistors' drift that were built on like calculations have missed their tests against measurements.", "cell": {"atoms": "In12 Ga48 Zn12 O102", "side_Å": 12.89, "film's_density_g/cm³": 5.53}, "site": "cell 7, site 161, an O that was chosen at random, apart from its cell's others", "charges": [{"charge": "+1", "start": {"hydrogen_is": "a hydroxyl", "hydrogen": [{"nearest_O_Å": 1.005, "next_O_Å": 1.58, "between_those_O_Å": 2.54, "nearest_O's_metals": "Zn at 1.90 Å (4 O), Zn at 1.95 Å (4 O), Ga at 2.26 Å (5 O)", "Bader_charge_e": 0.63}]}, "search": "35 relaxations at neighbouring places, 102 NEBs and 122 saddles", "hops": [{"hop": "the proton moves to another O", "saddles_on_the_way": 2, "at_the_highest": "H turns on its O", "H_moves_Å": [1.47], "film's_change": {"furthest_move": "O by 0.98 Å", "move_over_0.5_Å": "1 O and 1 Zn", "bonds_broken": "1 Zn–O", "bonds_made": "1 Ga–O"}, "saddle": {"its_unstable_mode_moves_most": "H", "hydrogen": [{"nearest_O_Å": 0.971, "next_O_Å": 2.23, "between_those_O_Å": 2.95, "nearest_O's_metals": "Ga at 1.89 Å (4 O), Ga at 1.90 Å (5 O)", "Bader_charge_e": 0.63}], "atoms_within_3.5_Å_of_the_moving_H_xyz": "H 0.00 0.00 0.00; O -0.93 -0.25 -0.12; O 1.88 -1.10 -0.48; O 1.27 -0.33 1.84; Ga 1.09 -1.93 0.99; Ga -2.11 1.22 -0.31; Ga -1.61 -1.91 -0.75; O 0.89 2.35 -0.75; Zn 2.67 0.32 0.51; O 0.01 -3.03 -0.01; O -1.60 2.46 0.90; Ga 0.16 1.94 -2.38; O -1.69 1.65 -2.10; Zn 2.09 -1.00 -2.32; O 0.97 0.41 -3.15", "imaginary_wavenumber_cm⁻¹": 270}, "end": {"hydrogen_is": "a hydroxyl", "hydrogen": [{"nearest_O_Å": 0.991, "next_O_Å": 1.75, "between_those_O_Å": 2.7, "nearest_O's_metals": "Ga at 1.89 Å (4 O), Ga at 1.92 Å (5 O)", "Bader_charge_e": 0.64}]}, "end_over_the_start_eV": {"r²SCAN": -0.01, "HSE06": 0.01, "DD-PBE0": 0.01, "HISS": 0.03, "HSE06, relaxed": 0.02}, "barrier_eV": {"r²SCAN": 0.23, "HSE06": 0.24, "DD-PBE0": 0.22, "HISS": 0.19, "HSE06, relaxed": 0.25}, "barrier's_range_across_methods": {"eV": 0.07, "percent_of_their_mean": 29}, "zero-point_change_eV": 0.0, "other_saddles_that_slow_it": [{"over_r²SCAN's_highest_eV": {"r²SCAN": -0.04, "HSE06": -0.03, "DD-PBE0": -0.01, "HISS": 0.03}, "imaginary_wavenumber_cm⁻¹": 315, "zero-point_change_eV": -0.08, "prefactor_THz": {"100 °C": 31.0, "250 °C": 16.0, "400 °C": 11.0}}], "rates": {"100 °C": {"prefactor_THz": 3.7, "log10_of_the_rate_per_second": {"r²SCAN": 9.4, "HSE06": 9.3, "DD-PBE0": 9.5, "HISS": 9.9, "HSE06, relaxed": 9.2}, "range_in_decades": 0.8, "H's_rate_over_D's": 1.3}, "250 °C": {"prefactor_THz": 4.2, "log10_of_the_rate_per_second": {"r²SCAN": 10.3, "HSE06": 10.2, "DD-PBE0": 10.4, "HISS": 10.6, "HSE06, relaxed": 10.1}, "range_in_decades": 0.5, "H's_rate_over_D's": 1.2}, "400 °C": {"prefactor_THz": 4.6, "log10_of_the_rate_per_second": {"r²SCAN": 10.8, "HSE06": 10.8, "DD-PBE0": 10.9, "HISS": 11.0, "HSE06, relaxed": 10.7}, "range_in_decades": 0.3, "H's_rate_over_D's": 1.2}}, "notes": ["Its rates, and H's over D's (in r²SCAN), count the other saddle given too, while the barrier and the prefactor beside them are those of r²SCAN's highest alone. A height over it is from single points at both saddles, as the search left them, with spin tested only at a narrow gap. Relaxed HSE06 takes HSE06's."]}, {"hop": "the proton moves to another O", "saddles_on_the_way": 4, "at_the_highest": "a rearrangement on the way", "H_moves_Å": [3.72], "film's_change": {"furthest_move": "Zn by 0.96 Å", "move_over_0.5_Å": "2 Zn, 3 O and 1 Ga", "bonds_broken": "2 Zn–O", "bonds_made": "1 In–O, 1 Ga–O and 1 Zn–O"}, "saddle": {"its_unstable_mode_moves_most": "Zn", "hydrogen": [{"nearest_O_Å": 0.963, "next_O_Å": 2.3, "between_those_O_Å": 2.8, "nearest_O's_metals": "Zn at 1.94 Å (4 O), Zn at 1.98 Å (4 O), Ga at 2.19 Å (6 O)", "Bader_charge_e": 0.55}], "atoms_within_3.5_Å_of_the_moving_H_xyz": "H 0.00 0.00 0.00; O -0.71 0.63 -0.17; Zn -0.37 0.73 -2.08; Ga 1.64 -0.68 1.36; O 1.94 1.03 0.66; O -0.06 -1.08 2.04; O 1.94 -1.23 -0.59; Zn -0.29 2.31 0.79; Ga -1.96 -0.03 1.50; Ga 2.48 0.58 -1.06; O -2.36 -1.44 0.35; O -1.25 1.48 2.24; O 1.43 1.31 -2.40; O -1.09 -0.92 -2.77; Ga -1.87 -2.20 -1.41; O -0.15 -3.02 -1.58", "imaginary_wavenumber_cm⁻¹": 76}, "end": {"hydrogen_is": "a hydroxyl", "hydrogen": [{"nearest_O_Å": 0.979, "next_O_Å": 2.0, "between_those_O_Å": 2.96, "nearest_O's_metals": "Ga at 1.96 Å (5 O), Ga at 1.97 Å (4 O), Zn at 2.24 Å (5 O)", "Bader_charge_e": 0.61}]}, "end_over_the_start_eV": {"r²SCAN": 0.04, "HSE06": 0.09, "DD-PBE0": 0.08, "HISS": 0.09, "HSE06, relaxed": 0.08}, "barrier_eV": {"r²SCAN": 0.63, "HSE06": 0.67, "DD-PBE0": 0.67, "HISS": 0.71, "HSE06, relaxed": 0.68}, "barrier's_range_across_methods": {"eV": 0.07, "percent_of_their_mean": 11}, "zero-point_change_eV": -0.01, "other_saddles_that_slow_it": [{"over_r²SCAN's_highest_eV": {"r²SCAN": -0.03, "HSE06": -0.1, "DD-PBE0": -0.12, "HISS": -0.22}, "imaginary_wavenumber_cm⁻¹": 137, "zero-point_change_eV": 0.0, "prefactor_THz": {"100 °C": 3.6, "250 °C": 4.3, "400 °C": 4.8}}, {"over_r²SCAN's_highest_eV": {"r²SCAN": -0.04, "HSE06": -0.06, "DD-PBE0": -0.07, "HISS": -0.12}, "imaginary_wavenumber_cm⁻¹": 231, "zero-point_change_eV": -0.01, "prefactor_THz": {"100 °C": 5.3, "250 °C": 6.0, "400 °C": 6.6}}], "rates": {"100 °C": {"prefactor_THz": 3.0, "log10_of_the_rate_per_second": {"r²SCAN": 3.8, "HSE06": 3.4, "DD-PBE0": 3.4, "HISS": 2.9, "HSE06, relaxed": 3.2}, "range_in_decades": 0.8, "H's_rate_over_D's": 0.9}, "250 °C": {"prefactor_THz": 3.4, "log10_of_the_rate_per_second": {"r²SCAN": 6.2, "HSE06": 6.0, "DD-PBE0": 6.0, "HISS": 5.7, "HSE06, relaxed": 5.9}, "range_in_decades": 0.5, "H's_rate_over_D's": 0.9}, "400 °C": {"prefactor_THz": 3.8, "log10_of_the_rate_per_second": {"r²SCAN": 7.6, "HSE06": 7.4, "DD-PBE0": 7.4, "HISS": 7.3, "HSE06, relaxed": 7.3}, "range_in_decades": 0.4, "H's_rate_over_D's": 1.0}}, "notes": ["Its rates, and H's over D's (in r²SCAN), count the other saddles given too, while the barrier and the prefactor beside them are those of r²SCAN's highest alone. A height over it is from single points at both saddles, as the search left them, with spin tested only at a narrow gap. Relaxed HSE06 takes HSE06's."]}, {"hop": "the proton moves to another O", "saddles_on_the_way": 2, "at_the_highest": "a rearrangement on the way", "H_moves_Å": [2.4], "film's_change": {"furthest_move": "Ga by 1.25 Å", "move_over_0.5_Å": "2 Ga, 1 O and 1 Zn", "bonds_broken": "2 Ga–O and 1 Zn–O", "bonds_made": "3 Ga–O"}, "saddle": {"its_unstable_mode_moves_most": "Ga", "hydrogen": [{"nearest_O_Å": 0.987, "next_O_Å": 1.81, "between_those_O_Å": 2.76, "nearest_O's_metals": "Ga at 1.87 Å (4 O)", "Bader_charge_e": 0.63}], "moving_O's_metals": "Ga at 1.87 Å (4 O)", "atoms_within_3.5_Å_of_the_moving_O_xyz": "O 0.00 0.00 0.00; H 0.47 -0.30 0.81; Ga 0.92 0.22 -1.61; Ga -1.03 2.00 0.75; Zn -1.04 -2.19 -0.70; O 0.97 -1.32 2.22; O -0.29 2.65 -0.84; O -2.35 -0.95 -1.34; O -0.42 0.47 -2.86; O 0.00 2.00 2.24; O -2.62 1.08 1.05; Zn 1.79 -2.40 0.93; O 1.92 1.74 -1.83; O 1.77 -1.25 -2.33; O 3.07 -1.02 0.27; O 0.51 -3.28 -0.15; Ga -3.46 -0.11 -0.20; Ga -1.13 2.12 -2.51", "imaginary_wavenumber_cm⁻¹": 133}, "end": {"hydrogen_is": "a hydroxyl", "hydrogen": [{"nearest_O_Å": 0.967, "next_O_Å": 2.42, "between_those_O_Å": 3.37, "nearest_O's_metals": "Ga at 1.88 Å (4 O), Zn at 2.00 Å (4 O), Zn at 2.42 Å (5 O)", "Bader_charge_e": 0.6}]}, "end_over_the_start_eV": {"r²SCAN": 0.28, "HSE06": 0.3, "DD-PBE0": 0.28, "HISS": 0.28, "HSE06, relaxed": 0.31}, "barrier_eV": {"r²SCAN": 0.94, "HSE06": 0.98, "DD-PBE0": 0.99, "HISS": 1.04, "HSE06, relaxed": 0.98}, "barrier's_range_across_methods": {"eV": 0.1, "percent_of_their_mean": 10}, "zero-point_change_eV": -0.01, "rates": {"100 °C": {"prefactor_THz": 4.8, "log10_of_the_rate_per_second": {"r²SCAN": 0.0, "HSE06": -0.5, "DD-PBE0": -0.7, "HISS": -1.4, "HSE06, relaxed": -0.6}, "range_in_decades": 1.4, "H's_rate_over_D's": 1.0}, "250 °C": {"prefactor_THz": 5.0, "log10_of_the_rate_per_second": {"r²SCAN": 3.6, "HSE06": 3.3, "DD-PBE0": 3.2, "HISS": 2.6, "HSE06, relaxed": 3.2}, "range_in_decades": 1.0, "H's_rate_over_D's": 1.0}, "400 °C": {"prefactor_THz": 5.1, "log10_of_the_rate_per_second": {"r²SCAN": 5.7, "HSE06": 5.4, "DD-PBE0": 5.3, "HISS": 4.9, "HSE06, relaxed": 5.3}, "range_in_decades": 0.8, "H's_rate_over_D's": 1.0}}}], "notes": ["It also shifts to and from a neighbouring place, over less than 0.2 eV and with too low a barrier back to count as a hop."]}, {"charge": "−1", "start": {"hydrogen_is": "H on metal", "hydrogen": [{"nearest_O_Å": 2.349, "its_metals": "In at 1.85 Å (5 O), Ga at 1.86 Å (4 O)", "Bader_charge_e": -0.48}]}, "search": "22 relaxations at neighbouring places, 16 NEBs and 22 saddles", "ionising": "It can give electrons to the conduction band, as it becomes a hydroxyl. In r²SCAN the lowest such way found has its top 1.66 eV over the start. That is only an upper bound, and has no rate, since the band lies well over its true edge at this k-point.", "hops": [{"hop": "from H on metal to a hydroxyl", "saddles_on_the_way": 1, "H_moves_Å": [1.19], "film's_change": {"furthest_move": "O by 0.71 Å", "move_over_0.5_Å": "1 O", "bonds_broken": "2 Ga–O"}, "saddle": {"its_unstable_mode_moves_most": "H", "hydrogen": [{"nearest_O_Å": 1.384, "next_O_Å": 2.59, "between_those_O_Å": 2.88, "nearest_O's_metals": "Zn at 1.94 Å (4 O), Zn at 1.96 Å (4 O), In at 2.15 Å (6 O)", "its_metals": "In at 1.96 Å (5 O), Ga at 2.18 Å (4 O)", "Bader_charge_e": -0.07}], "atoms_within_3.5_Å_of_the_moving_H_xyz": "H 0.00 0.00 0.00; O -0.18 -0.72 1.17; In -0.36 -0.52 -1.86; Ga 0.03 2.18 -0.12; Zn -2.07 -0.34 0.94; O -2.17 -1.09 -0.87; O 1.82 1.80 -0.62; Zn 0.36 0.56 2.55; O -0.62 1.98 1.64; Ga 2.66 0.54 0.45; In 0.92 -2.52 0.77; O 1.01 -2.22 -1.37; O 2.66 -1.26 0.69; O -1.43 2.50 -1.20; O 2.24 1.10 2.19; O -3.24 1.06 0.42", "imaginary_wavenumber_cm⁻¹": 1208}, "end": {"hydrogen_is": "a hydroxyl", "hydrogen": [{"nearest_O_Å": 0.995, "next_O_Å": 2.56, "between_those_O_Å": 2.77, "nearest_O's_metals": "Zn at 2.02 Å (4 O), Zn at 2.04 Å (4 O), In at 2.22 Å (6 O)", "Bader_charge_e": 0.45}], "trapped_electrons": {"of_the_highest_filled_level": "In with 4 O has 22% (and gains 0.77 e), Ga with 4 O has 9% (and gains 0.27 e)", "closest_of_those_metals": "In–Ga at 2.95 Å, against 3.44 in the perfect film"}}, "end_over_the_start_eV": {"r²SCAN": 0.73, "HSE06": 0.67, "DD-PBE0": 0.73, "HISS": 0.88, "HSE06, relaxed": 0.68}, "barrier_eV": {"r²SCAN": 1.19, "HSE06": 1.25, "DD-PBE0": 1.33, "HISS": 1.51, "HSE06, relaxed": 1.23}, "barrier's_range_across_methods": {"eV": 0.32, "percent_of_their_mean": 25}, "zero-point_change_eV": -0.09, "rates": {"100 °C": {"prefactor_THz": 7800.0, "log10_of_the_rate_per_second": {"r²SCAN": -0.1, "HSE06": -1.0, "DD-PBE0": -2.0, "HISS": -4.5, "HSE06, relaxed": -0.8}, "range_in_decades": 4.4, "H's_rate_over_D's": 3.2}, "250 °C": {"prefactor_THz": 2800.0, "log10_of_the_rate_per_second": {"r²SCAN": 4.0, "HSE06": 3.4, "DD-PBE0": 2.7, "HISS": 0.9, "HSE06, relaxed": 3.6}, "range_in_decades": 3.1, "H's_rate_over_D's": 2.0}, "400 °C": {"prefactor_THz": 1900.0, "log10_of_the_rate_per_second": {"r²SCAN": 6.4, "HSE06": 5.9, "DD-PBE0": 5.3, "HISS": 4.0, "HSE06, relaxed": 6.0}, "range_in_decades": 2.4, "H's_rate_over_D's": 1.7}}, "notes": ["Its prefactor is unusually large, as the modes are much softer at the saddle. The harmonic rate may be too high."]}, {"hop": "H moves among the metals", "saddles_on_the_way": 2, "at_the_highest": "a rearrangement on the way", "H_moves_Å": [3.78], "film's_change": {"furthest_move": "O by 1.48 Å", "move_over_0.5_Å": "2 O, 1 Ga and 1 Zn", "bonds_broken": "1 Ga–O and 1 Zn–O", "bonds_made": "1 In–O, 2 Ga–O and 2 Zn–O"}, "saddle": {"its_unstable_mode_moves_most": "H", "hydrogen": [{"nearest_O_Å": 2.196, "its_metals": "In at 1.95 Å (6 O), In at 2.16 Å (6 O)", "Bader_charge_e": -0.46}], "atoms_within_3.5_Å_of_the_moving_H_xyz": "H 0.00 0.00 0.00; In 0.42 1.50 -1.17; In 1.66 -0.34 1.33; O 2.05 -0.02 -0.79; O -1.47 1.65 -0.17; Ga 0.89 -1.52 -1.41; O 0.88 -2.19 0.34; O 0.36 1.15 2.39; O 0.29 -0.22 -2.81; O -1.26 -1.31 2.18; O -2.26 -0.85 -1.75; Zn -1.27 2.13 1.74; Ga -2.88 0.60 -0.83; Ga -0.48 -2.76 1.40; O 1.64 2.96 0.07", "imaginary_wavenumber_cm⁻¹": 210}, "end": {"hydrogen_is": "H on metal", "hydrogen": [{"nearest_O_Å": 2.33, "its_metals": "Ga at 1.59 Å (5 O)", "Bader_charge_e": -0.46}]}, "end_over_the_start_eV": {"r²SCAN": 0.64, "HSE06": 0.69, "DD-PBE0": 0.69, "HISS": 0.74, "HSE06, relaxed": 0.71}, "barrier_eV": {"r²SCAN": 1.24, "HSE06": 1.29, "DD-PBE0": 1.31, "HISS": 1.44, "HSE06, relaxed": 1.31}, "barrier's_range_across_methods": {"eV": 0.2, "percent_of_their_mean": 15}, "zero-point_change_eV": -0.04, "other_saddles_that_slow_it": [{"over_r²SCAN's_highest_eV": {"r²SCAN": 0.0, "HSE06": -0.04, "DD-PBE0": -0.05, "HISS": -0.13}, "imaginary_wavenumber_cm⁻¹": 117, "zero-point_change_eV": 0.02, "prefactor_THz": {"100 °C": 1.3, "250 °C": 1.7, "400 °C": 1.9}}], "rates": {"100 °C": {"prefactor_THz": 8.7, "log10_of_the_rate_per_second": {"r²SCAN": -4.6, "HSE06": -5.0, "DD-PBE0": -5.2, "HISS": -6.5, "HSE06, relaxed": -5.2}, "range_in_decades": 2.0, "H's_rate_over_D's": 1.0}, "250 °C": {"prefactor_THz": 7.5, "log10_of_the_rate_per_second": {"r²SCAN": 0.3, "HSE06": 0.0, "DD-PBE0": -0.2, "HISS": -1.1, "HSE06, relaxed": -0.2}, "range_in_decades": 1.4, "H's_rate_over_D's": 1.0}, "400 °C": {"prefactor_THz": 6.9, "log10_of_the_rate_per_second": {"r²SCAN": 2.9, "HSE06": 2.7, "DD-PBE0": 2.6, "HISS": 1.9, "HSE06, relaxed": 2.6}, "range_in_decades": 1.0, "H's_rate_over_D's": 1.1}}, "notes": ["Its rates, and H's over D's (in r²SCAN), count the other saddle given too, while the barrier and the prefactor beside them are those of r²SCAN's highest alone. A height over it is from single points at both saddles, as the search left them, with spin tested only at a narrow gap. Relaxed HSE06 takes HSE06's."]}]}], "note_on_the_runs": "A run of rough relaxations has up to four, with the time of all and the steps of the longest.", "run_times": ["rough r²SCAN relaxations of a search, in our DFT code, 10 runs (175 atoms): 100 to 402 s each on 8 vCPUs (AMD EPYC).", "rough r²SCAN bands, with their saddles and descents, in our DFT code, 60 runs (175 atoms): 80 to 5,577 s each on 8 vCPUs (AMD EPYC, Intel Xeon).", "rough r²SCAN relaxations of a search, in our DFT code, 6 runs (175 atoms): 401 to 871 s each on 4 vCPUs (AMD EPYC, Intel Xeon).", "rough r²SCAN bands, with their saddles and descents, in our DFT code, 58 runs (175 atoms): 196 to 6,659 s each on 4 vCPUs (AMD EPYC, Intel Xeon).", "r²SCAN saddle search and single point, in our DFT code, 6 runs (175 atoms): 381 to 792 s each on 8 vCPUs (Intel Xeon).", "single points in HSE06, DD-PBE0, HISS, with the search for lower states, in our DFT code, 10 runs (175 atoms): 41 to 65 s each on one H100.", "HSE06 saddle search and single point, in our DFT code, 5 runs (175 atoms): 30 to 48 s each on one H100.", "r²SCAN relaxation and single point, in our DFT code, 5 runs (175 atoms): 260 to 437 s each on 8 vCPUs (Intel Xeon).", "HSE06 relaxation and single point, in our DFT code, 5 runs (175 atoms): 23 to 35 s each on one H100.", "the whole cell's rough r²SCAN force constants, by finite differences, in our DFT code, 11 runs (175 atoms): 188 to 254 s each on one H100.", "single points in r²SCAN, HSE06, DD-PBE0, HISS, with the search for lower states, in our DFT code, 7 runs (175 atoms): 42 to 64 s each on one H100."]}